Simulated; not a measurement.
{"formula": "HfZrO4", "space_group": "P-1", "property": "a dopant's or impurity's charge states, levels and formation energy", "of": {"defect": "Pb on Hf's site"}, "series": ["Guests on Hf's site in HfZrO4 (P-1)", "Pb on Hf's site in different crystals"], "results": {"r²SCAN": {"method": {"name": "r²SCAN supercell at one k-point, searched from several starting structures in PBEsol, corrected for its size, and set against HSE06's band edges, with the energies of the states that are stable or nearly so from a larger supercell of 144 atoms", "program": "VASP 6.6.1 for the supercells and the alignment of the band edges, and our DFT code for the host's permittivities, gap in HSE06 and competing phases, with our own scripts for the search, the relaxations and the size correction", "known_error": "As it's run here, against 16 measured levels of s and p elements on a site (12 in Si or Ge), this method was 0.09 eV off on average, or 7% of the gap (34% at worst), where guessing mid-gap is 31% off. That passed our mark. It gave no value for 2 more. The tests of the method as it's run here weren't blind: the calculation, and our rules for which values count, were refined after results on those cases had been seen, though nothing was fitted to them. Formation energies were checked only for 8 interstitial 3d metals in Si, and were 0.43 eV (16%) from measured ones on average, and mostly too low.", "formation_energies": "They are VASP's, all lowered by 0.28 eV, which is our DFT code's difference from it on single points at a charge of 0, each with its own elements. That is because VASP's PAW files here are lighter. At a charge of −2 the shifted energy still lies about 0.12 eV below our DFT code's."}, "values": {"host_band_gap_in_HSE06_eV": 5.38, "stable_charges": [2, 0, -2], "transition_levels": [{"charges": "+2/0", "above_valence_band_eV": 0.6, "below_conduction_band_eV": 4.78}, {"charges": "0/-2", "above_valence_band_eV": 3.03, "below_conduction_band_eV": 2.35}], "formation_energy_with_fermi_level_at_valence_band_top_eV": {"+2": -0.05, "0": 1.15, "-1": 4.28, "-2": 7.21}, "formation_energy_with_fermi_level_in_mid_gap_eV": 1.15, "growth_for_these_energies": {"favours_the_defect": "most", "chemical_potentials_from_elements_at_0_K_eV": {"Pb": -1.39, "Hf": -9.21}, "in_equilibrium_with": ["O₂ gas at 1000 K and 1 bar", "solid PbO from the Materials Project", "solid HfO₂ from the Materials Project"]}, "capture_of_a_carrier": {"charge_before": -2, "captures": "hole", "zero_phonon_line_eV": 2.93, "relaxation_energy_eV": 0.84, "mean_phonon_energy_meV": 65, "huang_rhys_factor": 12.8, "classical_barrier_to_nonradiative_capture_eV": 1.3, "emission_peak_if_radiative_eV": 2.09, "emission_width_at_300_K_eV": 0.6}, "further_charges_may_be_stable": true}, "bader_charges": {"method": "Bader's partition of r²SCAN's density in our DFT code, on VASP's structures and spins, in units of e. They are usually much smaller than formal charges.", "by_the_cell's_charge": {"+2": {"guest": 2.2, "atom_that_it_replaces": 2.73, "nearest_neighbours": [{"element": "O", "count": 6, "mean_charge": -1.28, "in_the_perfect_crystal": -1.36}]}, "0": {"guest": 2.23, "atom_that_it_replaces": 2.73, "nearest_neighbours": [{"element": "O", "count": 7, "mean_charge": -1.29, "in_the_perfect_crystal": -1.36}]}, "−2": {"guest": 1.43, "atom_that_it_replaces": 2.73, "nearest_neighbours": [{"element": "O", "count": 7, "mean_charge": -1.33, "in_the_perfect_crystal": -1.36}]}}}, "second_code": {"method": "Our DFT code repeated the stable states in r²SCAN as single points on VASP's structures and spins, with its own PAW files and its own energies of the elements. It then searched each for a lower electronic state, with the spin free and the atoms held. The structures, the band edges, any change in a larger supercell and any hydrogen-like estimate are taken from the first calculation, so those aren't checked.", "levels_above_valence_band": {"(+2/0)": {"VASP_eV": 0.6, "dft_eV": 0.62, "difference_as_percent_of_the_gap": 0.5}, "(0/−2)": {"VASP_eV": 3.03, "dft_eV": 3.09, "difference_as_percent_of_the_gap": 1.1}}, "formation_energy_from_the_elements_in_mid_gap": {"VASP_eV": 9.24, "dft_eV": 8.96, "difference_as_percent": -3.1}, "search_by_charge": {"+2": "It found no state more than 0.05 eV lower.", "0": "It found no state more than 0.05 eV lower.", "−2": "It found no state more than 0.05 eV lower."}}, "g0w0": {"method": "Our DFT code ran G₀W₀ from r²SCAN, without spin–orbit coupling, on the host's own cell, with a k-mesh of 3×3×3, and on the defect's closed shells, with the supercell's 72 sites and one k-point. A closed shell's quasiparticle gives the level with the atoms held, and our own code corrects that for the cell's size, taking its charge as a point. VASP's energy of the relaxation that follows is added where an electron leaves, and subtracted where one arrives. A level that takes several electrons at once is the mean of its steps. These levels weren't converged in the cell's size or checked against measurements, and a d or f level can depend strongly on the functional from which G₀W₀ starts.", "host's_gap_eV": 5.74, "levels": {"(0/−2)": {"r²SCAN's_level_as_percent_of_HSE06's_gap": 56, "G₀W₀'s_level_above_its_valence_band_eV": 3.02, "as_percent_of_its_gap": 53, "steps": [{"from_charge": 0, "to_charge": -1, "G₀W₀'s_level_with_the_atoms_held_eV": 4.26, "r²SCAN's_relaxation_energy_eV": 1.03, "change_in_a_larger_supercell_eV": -0.04}, {"from_charge": -2, "to_charge": -1, "G₀W₀'s_level_with_the_atoms_held_eV": 2.05, "r²SCAN's_relaxation_energy_eV": 0.84, "change_in_a_larger_supercell_eV": -0.05}]}}}}, "HSE06": {"method": {"name": "HSE06 supercell at one k-point, with the atoms relaxed from where r²SCAN left them after a search in PBEsol, and corrected for its size, with r²SCAN's changes of energy in a larger supercell of 144 atoms", "program": "Our DFT code, after the semilocal runs in VASP 6.6.1, with our own scripts for the search, the relaxations and the size correction", "known_error": "As it's run here, against 18 measured levels of s and p elements on a site (13 in Si or Ge), this method was 0.08 eV off on average, or 9% of the gap (36% at worst), and mostly too high, where guessing mid-gap is 32% off. That passed our mark. The tests of the method as it's run here weren't blind: the calculation, and our rules for which values count, were refined after results on those cases had been seen, though nothing was fitted to them."}, "values": {"host_band_gap_eV": 5.45, "stable_charges": [2, 0, -2], "transition_levels": [{"charges": "+2/0", "above_valence_band_eV": 0.77, "below_conduction_band_eV": 4.68}, {"charges": "0/-2", "above_valence_band_eV": 3.11, "below_conduction_band_eV": 2.34}], "further_charges_may_be_stable": true}}, "DD-RSH-CAM": {"method": {"name": "DD-RSH-CAM supercell at one k-point, with the atoms relaxed from where r²SCAN left them after a search in PBEsol, and corrected for its size, with r²SCAN's changes of energy in a larger supercell of 144 atoms", "program": "Our DFT code, after the semilocal runs in VASP 6.6.1, with our own scripts for the search, the relaxations and the size correction", "known_error": "As it's run here, against 16 measured levels of s and p elements on a site (13 in Si or Ge), this method was 0.10 eV off on average, or 10% of the gap (42% at worst), and mostly too high, where guessing mid-gap is 31% off. That passed our mark. It gave no value for 2 more. The tests of the method as it's run here weren't blind: the calculation, and our rules for which values count, were refined after results on those cases had been seen, though nothing was fitted to them."}, "values": {"host_band_gap_eV": 6.53, "stable_charges": [2, 0, -2], "transition_levels": [{"charges": "+2/0", "above_valence_band_eV": 1.47, "below_conduction_band_eV": 5.05}, {"charges": "0/-2", "above_valence_band_eV": 3.83, "below_conduction_band_eV": 2.7}], "further_charges_may_be_stable": true}}}, "formation_energy_from_the_elements_in_mid_gap": {"about": "The guest comes from its element at 0 K, and any atom that it replaces returns to its own, so no compound limits their chemical potentials. The Fermi level is in the middle of HSE06's gap, and each method has its own lowest charge there. The elements have r²SCAN's structures and magnetic orders in each method, but for weak moments and moves worth under 0.05 eV, and any change that r²SCAN found in a larger supercell is added in each. Unless it's noted otherwise, the r²SCAN and rev-vdW-DF2 values are VASP's, shifted by our DFT code's difference from it on single points in r²SCAN. The HSE06 value comes from the same code and supercells as its levels, with no dispersion forces. The rev-vdW-DF2 value comes from single points in VASP on r²SCAN's structures and spins, at each charge within 0.5 eV of the lowest in r²SCAN. HSE06's and rev-vdW-DF2's formation energies haven't been checked against measurements. HSE06's value rests on elemental Hf, and a hybrid is poorly suited to a metal with partly filled d bands. The shift of VASP's values is 0.28 eV downwards.", "r²SCAN": {"program": "VASP, shifted towards our DFT code", "charge": 0, "energy_eV": 8.96}, "HSE06": {"program": "our DFT code", "charge": 0, "energy_eV": 9.15, "by_charge_with_fermi_level_at_valence_band_top_eV": {"+2": 7.62, "0": 9.15, "−2": 15.38}}, "rev-vdW-DF2": {"program": "VASP, shifted towards our DFT code", "charge": 0, "energy_eV": 8.64}, "agreement": {"on_the_sign": "they agree", "spread_eV": 0.51, "spread_as_percent_of_the_mean_size": 6}}, "explaining_quantities": {"about": "These are for the first supercell, and the charges that came out stable, except those whose energy is only an estimate. Each functional relaxes from the last one's structure, and stops once it's predicted to gain under 8 meV more (16 in r²SCAN, after its first step), so distances may be a few hundredths of an Å off its own minimum, or still the last one's. One k-point can split bonds that should be equal, by as much as 6% for a soft centre in a narrow gap, and so a splitting of that size doesn't show a real distortion. A guest's move off its site may be false too. Orbitals are Kohn–Sham ones at the supercell's one k-point, which misses the band edges, and count from that functional's own valence-band top with no correction for the cell's charge, so they aren't transition levels. The nearest atoms needn't all be bonded.", "host_band_edges_on_r²SCAN's_structure_with_the_mean_potentials_aligned": {"r²SCAN": {"valence_band_top_eV": 0.0, "conduction_band_bottom_eV": 4.29}, "HSE06": {"valence_band_top_eV": -0.7, "conduction_band_bottom_eV": 4.68}}, "host_static_permittivity_in_r²SCAN_principal_values": [15.5, 19.6, 21.4], "r²SCAN": {"moments_and_shares": "within VASP's atomic spheres", "nearest_atoms_of_the_replaced_atom_Å": {"O": [2.04, 2.05, 2.13, 2.14, 2.15, 2.23, 2.25]}, "by_charge": {"+2": {"nearest_atoms_Å": {"O": [2.08, 2.1, 2.11, 2.2, 2.25, 2.29, 3.1]}, "guest_off_its_site_Å": 0.14, "largest_move_of_a_host_atom_Å": 0.94, "the_cell's_moment_μB": 0, "highest_filled_orbital": {"eV": -0.07, "percent_on_the_guest": 0}, "lowest_empty_orbital": {"eV": 2.75, "percent_on_the_guest": 34}}, "0": {"nearest_atoms_Å": {"O": [2.11, 2.12, 2.17, 2.23, 2.24, 2.29, 2.36]}, "guest_off_its_site_Å": 0.05, "largest_move_of_a_host_atom_Å": 0.12, "the_cell's_moment_μB": 0, "highest_filled_orbital": {"eV": -0.06, "percent_on_the_guest": 0}, "lowest_empty_orbital": {"eV": 2.9, "percent_on_the_guest": 37}}, "-2": {"nearest_atoms_Å": {"O": [2.24, 2.27, 2.39, 2.42, 2.48, 2.53, 2.55]}, "guest_off_its_site_Å": 0.12, "largest_move_of_a_host_atom_Å": 0.33, "the_cell's_moment_μB": 0, "highest_filled_orbital": {"eV": 1.67, "percent_on_the_guest": 34}, "lowest_empty_orbital": {"eV": 4.54, "percent_on_the_guest": 0}}}}, "HSE06": {"moments_and_shares": "Hirshfeld's and Voronoi's, in our DFT code", "nearest_atoms_of_the_replaced_atom_Å": {"O": [2.05, 2.06, 2.14, 2.14, 2.16, 2.24, 2.25]}, "by_charge": {"+2": {"nearest_atoms_Å": {"O": [2.09, 2.09, 2.17, 2.24, 2.27, 3.12]}, "guest_off_its_site_Å": 0.15, "largest_move_of_a_host_atom_Å": 0.95, "the_cell's_moment_μB": 0, "highest_filled_orbital": {"eV": -0.07, "percent_on_the_guest": 0}, "lowest_empty_orbital": {"eV": 4.04, "percent_on_the_guest": 29}}, "0": {"nearest_atoms_Å": {"O": [2.1, 2.11, 2.16, 2.2, 2.22, 2.28, 2.36]}, "guest_off_its_site_Å": 0.04, "largest_move_of_a_host_atom_Å": 0.09, "the_cell's_moment_μB": 0, "highest_filled_orbital": {"eV": -0.07, "percent_on_the_guest": 0}, "lowest_empty_orbital": {"eV": 4.14, "percent_on_the_guest": 29}}, "-2": {"nearest_atoms_Å": {"O": [2.24, 2.26, 2.4, 2.4, 2.49, 2.52, 2.54]}, "guest_off_its_site_Å": 0.11, "largest_move_of_a_host_atom_Å": 0.32, "the_cell's_moment_μB": 0, "highest_filled_orbital": {"eV": 2.04, "percent_on_the_guest": 31}, "lowest_empty_orbital": {"eV": 5.71, "percent_on_the_guest": 0}}}}, "DD-RSH-CAM": {"moments_and_shares": "Hirshfeld's and Voronoi's, in our DFT code", "nearest_atoms_of_the_replaced_atom_Å": {"O": [2.05, 2.06, 2.13, 2.14, 2.15, 2.26, 2.26]}, "by_charge": {"+2": {"nearest_atoms_Å": {"O": [2.09, 2.1, 2.16, 2.26, 2.27, 3.12]}, "guest_off_its_site_Å": 0.15, "largest_move_of_a_host_atom_Å": 0.96, "the_cell's_moment_μB": 0, "highest_filled_orbital": {"eV": -0.07, "percent_on_the_guest": 0}, "lowest_empty_orbital": {"eV": 5.07, "percent_on_the_guest": 31}}, "0": {"nearest_atoms_Å": {"O": [2.09, 2.1, 2.15, 2.19, 2.2, 2.29, 2.36]}, "guest_off_its_site_Å": 0.04, "largest_move_of_a_host_atom_Å": 0.08, "the_cell's_moment_μB": 0, "highest_filled_orbital": {"eV": -0.07, "percent_on_the_guest": 0}, "lowest_empty_orbital": {"eV": 5.28, "percent_on_the_guest": 30}}, "-2": {"nearest_atoms_Å": {"O": [2.24, 2.25, 2.39, 2.42, 2.51, 2.52, 2.56]}, "guest_off_its_site_Å": 0.13, "largest_move_of_a_host_atom_Å": 0.33, "the_cell's_moment_μB": 0, "highest_filled_orbital": {"eV": 2.32, "percent_on_the_guest": 33}, "lowest_empty_orbital": {"eV": 6.79, "percent_on_the_guest": 0}}}}}, "structure": {"host": {"relaxed_in": "r²SCAN", "relaxed_by": "our DFT code", "cell": {"a": 5.133, "b": 5.204, "c": 5.312, "alpha": 89.89, "beta": 80.57, "gamma": 89.85}, "sites": [["Hf", "2i", 0.2229, 0.4587, 0.2084], ["Zr", "2i", 0.2246, 0.0427, 0.7095], ["O", "2i", 0.0505, 0.7554, 0.9784], ["O", "2i", 0.052, 0.7403, 0.4782], ["O", "2i", 0.4289, 0.167, 0.3435], ["O", "2i", 0.4318, 0.3345, 0.8447]], "starting_structure": "an ordered model of a disordered alloy, made by putting other elements into a structure from the Materials Project or the Crystallography Open Database and relaxing it with the learned potential PET-OMat"}, "defect_in_r²SCAN": {"supercell_vectors_Å": [[-6.006, 5.199, -5.218], [-6.042, -5.209, -5.214], [-3.35, 0.023, 10.493]], "the_16_nearest_atoms_from_the_guest_by_charge_Å": {"+2": [["O", 1.8, 0.89, -0.57], ["O", 1.13, -1.7, 0.51], ["O", -0.66, 1.43, 1.39], ["O", -1.42, -1.22, -1.15], ["O", -1.05, 1.48, -1.33], ["O", -1.16, -1.13, 1.61], ["O", 0.68, -0.67, -2.95], ["Zr", -2.21, 2.53, 0.32], ["Zr", 0.46, -2.28, 2.52], ["Zr", -2.21, -2.71, 0.35], ["Hf", -2.63, 0.36, -2.31], ["Hf", -1.77, 0.35, 3.03], ["O", -3.36, 1.0, -0.43], ["O", 2.2, 1.81, 2.14], ["Hf", 2.61, 0.39, -2.44], ["O", 1.65, -0.74, 3.19]], "0": [["O", 1.81, 1.03, -0.31], ["O", 1.13, -1.64, 0.72], ["O", -0.7, 1.45, 1.46], ["O", 0.75, -0.69, -1.98], ["O", -1.64, -1.16, -1.0], ["O", -1.15, 1.55, -1.22], ["O", -1.2, -1.09, 1.71], ["Hf", 2.48, 0.39, -2.22], ["Zr", -0.47, -2.22, -2.62], ["Zr", -2.27, 2.58, 0.44], ["Zr", 0.42, -2.21, 2.65], ["Hf", -2.7, 0.4, -2.17], ["Zr", -2.26, -2.65, 0.45], ["O", -3.44, 1.04, -0.26], ["Hf", -1.81, 0.4, 3.09], ["O", 1.28, 1.91, -2.89]], "-2": [["O", 1.98, 0.99, -0.39], ["O", 1.12, -1.85, 0.7], ["O", -0.85, 1.55, 1.61], ["O", 0.75, -0.76, -2.17], ["O", -1.34, 1.62, -1.32], ["O", -1.81, -1.33, -1.15], ["O", -1.33, -1.24, 1.79], ["Hf", 2.44, 0.34, -2.26], ["Zr", -2.31, 2.52, 0.42], ["Zr", 0.39, -2.27, 2.6], ["Hf", -2.72, 0.32, -2.19], ["Zr", -0.51, -2.24, -2.66], ["Zr", -2.26, -2.67, 0.4], ["Hf", -1.84, 0.34, 3.06], ["O", -3.47, 0.94, -0.25], ["O", 2.13, 1.87, 2.31]]}}}, "notes": {"on all the methods": ["Charges from +2 to −2 were calculated, in a supercell of 72 atoms whose images lie 9.5 Å apart. There, at one mean-value k-point, away from Γ, VASP relaxed 77 defect structures with PBEsol, and then, with r²SCAN, the best at each charge that the defect held. A relaxation stops, often at its first step in the second functional, once it is predicted to gain under 4 meV more in the first or 8 meV in the second (16 after its first step), and that gain is counted. One that runs out of steps may have up to 50 meV left. The size correction (after Kumagai and Oba) uses a static permittivity of 16 to 21 by axis. Of the structures in PBEsol, 24 began from random distortions, at charges of +2, 0, −1 and −2, and nine of these came to no usable end. Where PBEsol left other forms near the best there, the lowest few were relaxed in r²SCAN too. Last, three in PBEsol began from the best structure of a nearby charge. That stage, with its finds carried to nearby charges, lowered the first supercell's own state by 0.49 eV at +2 and 0.19 eV at +1.", "Spin–orbit coupling is left out, and could move a level in the 6p shell of Pb by half an eV or more, though hardly one in its 6s shell.", "The search didn't go past a charge of +2, at which two O are bonded to each other. Such a state can often take a further hole, so a higher charge may be stable.", "An electron that might trap itself beside it wasn't sought.", "This Pb has no valence electron left to give once the defect's charge is 0, so at +2 the further holes are on the host's atoms.", "Only the nearest neighbours are listed, so longer bonds may be left out.", "Every value leaves out spin–orbit coupling, which in r²SCAN hardly changes the host's gap.", "The host was relaxed with its symmetry kept. On a coarser k-mesh that both codes took, VASP's gap with the supercell's PAW files differs from our DFT code's in HSE06 by −0.027 eV (−0.5%), and in DD-RSH-CAM by −0.047 eV (−0.7%). The conduction-band bottom is set by our DFT code's gap, so depths below it from VASP's cells would change by as much against VASP's own.", "DD-RSH-CAM's share of exact exchange comes from the electronic permittivity in r²SCAN, and wasn't made self-consistent. Fitted to the screening in the random-phase approximation on r²SCAN's bands, its inverse range is 1.49 Å⁻¹.", "The search can still miss a lower structure. In 91 settled defects of a random sample, twelve further random starting structures at each charge that they held lowered the least energy at some Fermi level by over 0.1 eV in 11, in r²SCAN's first supercell. The median of those falls was 0.4 eV (17% of the gap), and the largest 1.9 eV. Counting unstable charges too, 27 of 424 states fell by over 0.1 eV. This record's values include no such further random structures.", "At a charge of +2 and +1, the stage with random starts replaced the search's earlier state, for a gain of under 0.5 eV. That earlier state didn't go on to any larger supercell or hybrid, where it could be the lower. ", "To scale any error here, 0.1 eV is 1.9% of this crystal's gap in HSE06. The tests and other runs of ours that the methods' notes cite mostly used earlier builds of the programs."], "on r²SCAN": ["Aligned by the mean electrostatic potential, HSE06's valence-band top lies 0.70 eV below r²SCAN's, and its conduction-band bottom 0.39 eV above r²SCAN's, whose gap is 4.29 eV with the supercell's settings. Unless it is said below, a deep level stays put while those edges move, so its depth changes by that edge's shift.", "With r²SCAN, VASP also relaxed the states that are stable or nearly so in a larger supercell, of 144 atoms whose images lie 12.4 Å apart, and corrected them likewise. That changed their energies by +0.12 eV at +2, +0.02 eV at +1, −0.01 eV at +1 with the hole trapped, −0.02 eV at 0, −0.05 eV at −1 and −0.10 eV at −2. The results include those changes, while the structures and the relaxation that follows a capture are the first cell's. Any other charge takes the change of the nearest one that was repeated without a trapped carrier. Counting from the valence-band top, the first cell alone gave (+2/0) at 0.66 eV; (0/−2) at 3.07 eV.", "The level (+2/0) takes more than one electron at once (negative U), and there the charge +1 lies 0.22 eV higher with its hole self-trapped (and its self-interaction taken out). The level (0/−2) takes more than one electron at once (negative U), and there the charge −1 lies 0.10 eV higher.", "At a charge of 0, it has 7 O at 2.11 to 2.36 Å, where Hf had 7 O at 2.04 to 2.25 Å. At a charge of +2, it has 6 O at 2.08 to 2.29 Å, where Hf had 7 O at 2.04 to 2.25 Å (of which 1 O is now 3.10 Å away), and one O atom has moved 0.9 Å away from the defect's site, and two O have formed a bond of 1.50 Å. At a charge of −2, it has 7 O at 2.24 to 2.55 Å, where Hf had 7 O at 2.04 to 2.25 Å.", "At a charge of −2 the defect can capture a hole from the valence-band top, which frees 2.93 eV. The atoms then move, by 1.5 amu^½ Å in mass-weighted distance, and give 0.84 eV to phonons, so the emission peaks at 2.09 eV. Of that relaxation, 0.29 eV is the correction for the cell's size, mostly for the ions' polarisation beyond it. The motion and its forces are only those within the cell. By the forces that set off that motion, the phonons' mean energy is 65 meV, and so the Huang–Rhys factor is 13. That makes the band 0.55 eV wide at half its height in the cold, and 0.60 eV at 300 K. The two states' parabolas cross 1.3 eV up, which is the classical barrier to capture without light. Any error in HSE06's gap passes into these energies. This capture is at the level (−1/−2), 2.93 eV above the valence-band top and 2.45 eV below the conduction-band bottom. That isn't among the levels above, since the state at a charge of −1 misses being stable by 0.10 eV where it comes nearest. In that state, with one unpaired electron and 34% of the atoms' spin on one Pb, it has 7 O at 2.17 to 2.47 Å, where Hf had 7 O at 2.04 to 2.25 Å. Stiff modes rule the phonons' mean energy, so the Huang–Rhys factor is a lower bound. The hole is taken from its band's edge, though by this method it first traps itself in this crystal, by 0.35 eV, which would lower the zero-phonon line by as much. In our tests of an earlier version of this method in GaN, emission peaks were 0.15 to 0.9 eV too low, or 4 to 26% of its gap.", "With the Fermi level at the valence-band top, the formation energy is 0.77 eV at a charge of +1. By these runs that charge is never stable.", "O₂ is taken as no richer than at 1000 K and 1 bar, and all else is at 0 K. With the Fermi level less than 0.02 eV above the valence-band top, or less than 1.78 eV below the conduction-band bottom, its energy is below zero, so it would form until it had pushed the Fermi level back.", "The level (+2/0) lies inside r²SCAN's own valence band, and would leave the gap if it moved with that edge to HSE06's. By this method, but for the move of the valence-band top to HSE06's, the last hole at a charge of +2 is bound hardly more deeply, if at all, than one that traps itself in the perfect crystal, which gains 0.35 eV with its self-interaction avoided. So it may belong or pass to the host, and that charge may not be stable. HSE06 often makes so wide a gap too narrow, by a few tenths of an eV or, in the widest, by over 2 eV, so levels may lie further from one edge or both than is given, and one just inside the true gap may be missed. The edges' error also passes into the formation energies of charged states, and of those with a shallow or localised carrier.", "At a charge of +2, some of the holes are in a bond between the host's own O atoms. In r²SCAN the lowest such bond that we found in the perfect crystal, calculated likewise, has its own level (+2/0) 0.42 eV above the valence-band top. To move two of the defect's holes into one far away would cost 0.35 eV at +2.", "The chemical potentials rest on energies at 0 K in r²SCAN, by our DFT code, of the elements, the host and any competing phases, each relaxed within its symmetry and searched for lower magnetic states in small cells. Those phases were picked from lists of known and predicted crystals by earlier calculations and learned potentials' estimates, so one may have been missed. Unmeasured cells that seem to be only the host with a little of the guest weren't counted.", "Between the charges +2 and 0 this Pb's Bader charge changes by only 0.03 e, so the carriers that make that difference probably lie mostly on the host's atoms."], "on HSE06": ["Our DFT code then relaxed the perfect cell and six of the defect's structures in HSE06, on the same lattice. The perfect cell's atoms moved by up to 0.02 Å, which gained 0.10 eV, and the defect's structures were given the same moves beforehand. The valence-band top and the gap of 5.45 eV are HSE06's by our DFT code for the crystal's own cell, whose atoms were relaxed likewise, but on a k-mesh and with its symmetry kept. That widened the gap by 0.07 eV.", "At each structure's end our DFT code searched for a lower electronic state, with the net spin free. The atoms were held in that search, so it can miss a state that is lower only once they have moved. For the states that count it found none more than 0.03 eV lower.", "With r²SCAN, VASP also relaxed the states that are stable or nearly so in a larger supercell, of 144 atoms whose images lie 12.4 Å apart, and corrected them likewise. That changed their energies by +0.12 eV at +2, −0.01 eV at +1, −0.02 eV at 0, −0.05 eV at −1 and −0.10 eV at −2. HSE06 wasn't run in that cell, and its energies at those charges are given the same changes. Any other charge takes the change of the nearest one that was repeated without a trapped carrier. Where its own hole is spread and not trapped, that state takes the change of the one without it.", "As the Fermi level rises through the gap, the defect's charge goes from +2 to 0, then −2. (+2/0) lies 0.77 eV above the valence-band top and 4.68 eV below the conduction-band bottom. It takes more than one electron at once (negative U), and there the charge +1 lies 0.46 eV higher. (0/−2) lies 3.11 eV above the valence-band top and 2.34 eV below the conduction-band bottom. It takes more than one electron at once (negative U), and there the charge −1 lies 0.16 eV higher.", "Counting from the valence-band top, the study from r²SCAN's energies, in HSE06's gap of 5.38 eV on r²SCAN's structure, has (+2/0) at 0.60 eV; (0/−2) at 3.03 eV.", "At a charge of 0, it has 7 O at 2.10 to 2.36 Å, where Hf had 7 O at 2.05 to 2.25 Å. At a charge of −2, it has 7 O at 2.24 to 2.54 Å, where Hf had 7 O at 2.05 to 2.25 Å.", "The defect's own relaxation in HSE06 gained 0.05 eV at +2, 0.08 eV at +1, 0.03 eV at 0, 0.02 eV at −1 and 0.01 eV at −2.", "The following capture's numbers are only for information, and aren't settled, since one of its two states isn't counted as stable. At a charge of −2 the defect can capture a hole from the valence-band top, which frees 2.95 eV. The atoms then move, by 1.5 amu^½ Å in mass-weighted distance, and give 0.93 eV to phonons, so the emission peaks at 2.03 eV. Of that relaxation, 0.30 eV is the correction for the cell's size, mostly for the ions' polarisation beyond it. The motion and its forces are only those within the cell. By the forces that set off that motion, the phonons' mean energy is 66 meV, and so the Huang–Rhys factor is 14. That makes the band 0.58 eV wide at half its height in the cold, and 0.63 eV at 300 K. The two states' parabolas cross 1.1 eV up, which is the classical barrier to capture without light. Any error in HSE06's gap passes into these energies. This capture is at the level (−1/−2), 2.95 eV above the valence-band top and 2.50 eV below the conduction-band bottom. That isn't among the levels above, since the state at a charge of −1 misses being stable by 0.16 eV where it comes nearest. In that state, with one unpaired electron and 33% of the atoms' spin on one Pb, it has 7 O at 2.16 to 2.46 Å, where Hf had 7 O at 2.05 to 2.25 Å.", "In the study in r²SCAN, but for the move of the valence-band top to HSE06's, the last hole at a charge of +2 is bound hardly more deeply, if at all, than one that traps itself in the perfect crystal, which gains 0.35 eV with its self-interaction avoided. So it may belong or pass to the host, and that charge may not be stable. HSE06 often makes so wide a gap too narrow, by a few tenths of an eV or, in the widest, by over 2 eV, so levels may lie further from one edge or both than is given, and one just inside the true gap may be missed.", "At a charge of +2, some of the holes are in a bond between the host's own O atoms. In HSE06 the lowest such bond that we found in the perfect crystal, calculated likewise, has its own level (+2/0) 0.58 eV above the valence-band top. To move two of the defect's holes into one far away would cost 0.37 eV at +2."], "on DD-RSH-CAM": ["Our DFT code then relaxed the perfect cell and six of the defect's structures in DD-RSH-CAM, on the same lattice. The perfect cell's atoms moved by up to 0.06 Å, which gained 0.20 eV, and the defect's structures were given the same moves beforehand. The valence-band top and the gap of 6.53 eV are DD-RSH-CAM's by our DFT code for the crystal's own cell, whose atoms were relaxed likewise, but on a k-mesh and with its symmetry kept. That widened the gap by 0.14 eV. DD-RSH-CAM's share of exact exchange falls from 100% at short range to 21% at long range, which is the inverse of the crystal's electronic permittivity, and is half way between at 0.3 Å. Where a band edge is made of d levels whose shell isn't full, DD-RSH-CAM's gap can be far too wide: by 1 to 3 eV in the monoxides from MnO to NiO (Liu et al., 2020, J. Phys.: Condens. Matter 32, 015502). In our tests it is 0.7 eV too wide in TiO₂, whose shell is empty, and in LiCoO₂, whose cobalt has no moment, it is 6.5 eV where HSE06 gives 4.2.", "At each structure's end our DFT code searched for a lower electronic state, with the net spin free. The atoms were held in that search, so it can miss a state that is lower only once they have moved. For the states that count it found none more than 0.03 eV lower.", "With r²SCAN, VASP also relaxed the states that are stable or nearly so in a larger supercell, of 144 atoms whose images lie 12.4 Å apart, and corrected them likewise. That changed their energies by +0.12 eV at +2, −0.01 eV at +1, −0.02 eV at 0, −0.05 eV at −1 and −0.10 eV at −2. DD-RSH-CAM wasn't run in that cell, and its energies at those charges are given the same changes. Any other charge takes the change of the nearest one that was repeated without a trapped carrier. Where its own hole is spread and not trapped, that state takes the change of the one without it.", "As the Fermi level rises through the gap, the defect's charge goes from +2 to 0, then −2. (+2/0) lies 1.47 eV above the valence-band top and 5.05 eV below the conduction-band bottom. It takes more than one electron at once (negative U), and there the charge +1 lies 0.31 eV higher. (0/−2) lies 3.83 eV above the valence-band top and 2.70 eV below the conduction-band bottom. It takes more than one electron at once (negative U), and there the charge −1 lies 0.18 eV higher.", "Counting from the valence-band top, the study from r²SCAN's energies, in HSE06's gap of 5.4 eV, has (+2/0) at 0.60 eV; (0/−2) at 3.03 eV. That puts (+2/0) 4.78 eV and (0/−2) 2.35 eV below HSE06's conduction-band bottom.", "At a charge of 0, it has 7 O at 2.09 to 2.36 Å, where Hf had 7 O at 2.05 to 2.26 Å. At a charge of −2, it has 7 O at 2.24 to 2.56 Å, where Hf had 7 O at 2.05 to 2.26 Å.", "The defect's own relaxation in DD-RSH-CAM gained 0.08 eV at +2, 0.22 eV at +1, 0.05 eV at 0, 0.03 eV at −1 and 0.02 eV at −2.", "The following capture's numbers are only for information, and aren't settled, since one of its two states isn't counted as stable. At a charge of −2 the defect can capture a hole from the valence-band top, which frees 3.65 eV. The atoms then move, by 1.6 amu^½ Å in mass-weighted distance, and give 1.00 eV to phonons, so the emission peaks at 2.65 eV. Of that relaxation, 0.31 eV is the correction for the cell's size, mostly for the ions' polarisation beyond it. The motion and its forces are only those within the cell. By the forces that set off that motion, the phonons' mean energy is 67 meV, and so the Huang–Rhys factor is 15. That makes the band 0.61 eV wide at half its height in the cold, and 0.65 eV at 300 K. The two states' parabolas cross 1.8 eV up, which is the classical barrier to capture without light. Any error in DD-RSH-CAM's gap passes into these energies. This capture is at the level (−1/−2), 3.65 eV above the valence-band top and 2.88 eV below the conduction-band bottom. That isn't among the levels above, since the state at a charge of −1 misses being stable by 0.18 eV where it comes nearest. In that state, with one unpaired electron and 34% of the atoms' spin on one Pb, it has 7 O at 2.15 to 2.47 Å, where Hf had 7 O at 2.05 to 2.26 Å.", "In the study in r²SCAN, but for the move of the valence-band top to HSE06's, the last hole at a charge of +2 is bound hardly more deeply, if at all, than one that traps itself in the perfect crystal, which gains 0.35 eV with its self-interaction avoided. So it may belong or pass to the host, and that charge may not be stable.", "At a charge of +2, some of the holes are in a bond between the host's own O atoms. In DD-RSH-CAM the lowest such bond that we found in the perfect crystal, calculated likewise, has its own level (+2/0) 1.29 eV above the valence-band top. To move two of the defect's holes into one far away would cost 0.36 eV at +2."]}, "run_times": ["HSE06 single point, with a search for lower states, in our DFT code, 2 runs (72 atoms): 518 to 521 s each on 8 vCPUs (AMD EPYC).", "HSE06 relaxation, with a search for lower states, in our DFT code, 7 runs (72 atoms): 307 to 1,437 s each on 8 vCPUs (AMD EPYC, Intel Xeon).", "HSE06 band edges of the host in our DFT code (12 atoms): 26 s on 16 vCPUs (AMD EPYC).", "HSE06 relaxation of the host's own cell in our DFT code (12 atoms): 180 s on 8 vCPUs (Intel Xeon).", "HSE06 band edges of the host in our DFT code (12 atoms): 40 s on 8 vCPUs (AMD EPYC).", "DD-RSH-CAM single point, with a search for lower states, in our DFT code, 2 runs (72 atoms): 738 to 879 s each on 8 vCPUs (AMD EPYC, Intel Xeon).", "DD-RSH-CAM relaxation, with a search for lower states, in our DFT code, 7 runs (72 atoms): 609 to 3,445 s each on 8 vCPUs (AMD EPYC, Intel Xeon).", "DD-RSH-CAM band edges of the host in our DFT code (12 atoms): 32 s on 16 vCPUs (AMD EPYC).", "DD-RSH-CAM relaxation of the host's own cell in our DFT code (12 atoms): 278 s on 8 vCPUs (Intel Xeon).", "DD-RSH-CAM band edges of the host in our DFT code (12 atoms): 132 s on 8 vCPUs (AMD EPYC).", "HSE06 single point of a reference in our DFT code, 2 runs (1 to 2 atoms): 18 to 61 s each on 8 vCPUs (AMD EPYC).", "r²SCAN single point, with a search for lower states, in our DFT code, 4 runs (72 atoms): 38 to 114 s each on 8 vCPUs (AMD EPYC, Intel Xeon).", "r²SCAN single point of a reference in our DFT code, 2 runs (1 to 2 atoms): 4 to 7 s each on 8 vCPUs (AMD EPYC).", "G₀W₀ of the host in our DFT code (12 atoms): 14 s on 16 vCPUs (AMD EPYC).", "G₀W₀ of a doped supercell in our DFT code, 2 runs (72 atoms): 94 to 912 s each on 16 vCPUs (Intel Xeon)."]}